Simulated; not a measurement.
{"material": "amorphous As₁₁Se₆₁Te₂₈", "nominal_atomic_percent": {"As": 11.0, "Se": 61.0, "Te": 28.0}, "how_its_cells_were_made": "A learned potential (a NEP) cooled 6 melts of about 100 atoms (starting temperature 1200 K) at 0.7 K/ps, under 0.3 GPa, and another, PET-MAD, annealed them. VASP, in r²SCAN+rVV10 without spin, then relaxed each glass's atoms and volume at 0 K. The melts were cooled under a load, which was chosen to bring six trial glasses near their measured densities. So fast a quench leaves more disorder than a real glass has, and the composition may really crystallise or unmix.", "cell": "Number 2 of 6. One cell's values scatter about the glass's.", "atoms_in_the_cell": {"As": 12, "Se": 61, "Te": 28}, "structure": {"method": "A learned potential's quench, last relaxed in r²SCAN+rVV10 by our DFT code.", "cubic_cell_side_angstrom": 14.766, "positions_angstrom": {"As": [[2.97, 13.5, 8.43], [7.38, 12.81, 4.57], [12.06, 9.57, 3.63], [0.45, 3.3, 12.57], [4.16, 6.75, 11.58], [11.64, 3.66, 9.13], [7.21, 5.19, 12.32], [9.74, 8.5, 9.02], [6.22, 9.29, 9.75], [11.2, 1.21, 6.59], [10.68, 8.68, 12.49], [12.15, 3.84, 14.72]], "Se": [[13.43, 5.16, 9.83], [5.89, 13.42, 14.67], [8.57, 13.62, 6.52], [7.04, 9.59, 7.5], [13.58, 3.65, 1.91], [2.3, 3.61, 7.42], [10.23, 6.54, 13.47], [4.13, 6.79, 3.4], [8.87, 10.97, 4.25], [8.22, 3.55, 13.67], [11.33, 8.45, 5.65], [9.39, 4.76, 2.16], [4.69, 0.99, 4.79], [8.04, 7.99, 10.68], [9.05, 4.42, 6.68], [8.73, 0.98, 0.8], [10.83, 13.71, 3.04], [1.95, 6.62, 12.47], [4.79, 12.19, 11.36], [1.69, 1.57, 6.56], [8.89, 0.75, 9.13], [9.47, 13.43, 12.05], [1.18, 12.61, 7.06], [0.25, 5.82, 3.93], [3.15, 10.43, 3.56], [13.15, 12.87, 13.43], [12.3, 7.66, 2.12], [10.02, 0.78, 11.23], [12.5, 14.21, 5.7], [0.58, 2.34, 0.86], [4.75, 2.04, 0.24], [7.88, 7.74, 4.36], [12.47, 1.48, 14.08], [14.22, 10.9, 10.22], [9.73, 10.93, 9.18], [4.8, 4.74, 12.7], [0.72, 13.13, 1.78], [3.98, 5.79, 9.35], [5.43, 11.95, 5.76], [3.66, 7.82, 8.18], [0.26, 2.16, 4.68], [7.81, 3.83, 10.37], [6.16, 2.76, 1.96], [14.11, 4.17, 5.39], [13.63, 5.0, 13.29], [12.94, 8.97, 13.35], [0.01, 7.18, 7.42], [13.04, 2.25, 7.78], [0.52, 3.8, 10.12], [11.02, 5.39, 7.53], [11.61, 7.9, 10.4], [13.5, 1.71, 11.99], [1.94, 13.57, 14.65], [10.67, 2.31, 4.44], [3.03, 11.58, 9.93], [11.87, 1.13, 2.81], [14.3, 10.06, 4.55], [1.66, 0.39, 9.66], [6.48, 0.82, 3.26], [6.88, 11.55, 10.35], [4.0, 4.38, 5.93]], "Te": [[3.67, 12.97, 4.24], [0.68, 12.38, 12.4], [10.03, 13.55, 0.59], [7.02, 1.01, 13.58], [13.82, 12.75, 8.53], [9.22, 8.02, 0.61], [11.36, 11.88, 11.07], [6.53, 7.32, 0.4], [6.95, 5.69, 3.15], [13.28, 9.21, 7.14], [3.0, 0.65, 11.79], [5.25, 2.09, 10.89], [1.8, 7.07, 5.53], [12.62, 10.84, 0.22], [1.67, 9.21, 12.73], [3.18, 6.03, 1.19], [7.08, 5.12, 8.22], [7.39, 9.69, 2.56], [3.43, 9.74, 14.75], [5.56, 7.75, 6.4], [6.56, 14.66, 9.65], [5.84, 2.74, 6.56], [11.42, 5.52, 3.39], [7.59, 11.59, 14.62], [0.98, 10.54, 2.24], [2.7, 3.31, 1.93], [5.81, 9.43, 13.3], [10.86, 12.51, 6.91]]}}, "density": {"method": "The volume that VASP's r²SCAN+rVV10 gave after the learned potential's quench.", "known_error": "It was about 4% under the measured density in 32 chalcogenide glasses and films.", "g_per_cm3": 4.79}, "thermal_conductivity": {"method": "Calculated by the harmonic theory of Allen and Feldman, in r²SCAN+rVV10 without spin, by our plane-wave PAW DFT code. That relaxed the cell's atoms again at its volume, to 0.003 eV/Å, and found its force constants by perturbation theory, at 300 eV and Γ. They were interpolated to 4×4×4 wavevectors, with the long-ranged forces of the Born charges. A mode's diffusivity sums its couplings to the others by the heat flux, and we gave that sum's delta function a Gaussian's standard deviation of 0.32 meV, which is four spacings of the lower half of the modes. The modes have Bose–Einstein statistics, and the structure is frozen at every temperature. Anharmonicity, the long free paths of sound waves, any electrons' heat and a film's interfaces are left out.", "known_error": "It usually reads low, and it failed its check on changes. For about 35 chalcogenide glasses and films at room temperature, it gave a median of about 0.75 of the measured value, and 0.6 to 1.15 for eight in ten. Most bulk selenides read about 0.7, as did Ge₂Sb₂Te₅, the best-measured film, while one laboratory's films and two Te-rich glasses mostly read high. It followed the changes among bulk Ge–Ga–Se glasses, but among like tellurides it did worse than assuming none. Other temperatures are unchecked, and many such glasses soften or crystallise below 600 K.", "cautions": ["Some of these results are doubtful; see the notes after them."], "at_300_k_w_per_m_k": 0.142, "along_x_y_and_z_at_300_k_w_per_m_k": [0.154, 0.123, 0.149], "by_temperature_w_per_m_k": {"100 K": 0.133, "150 K": 0.138, "200 K": 0.14, "250 K": 0.141, "300 K": 0.142, "400 K": 0.143, "500 K": 0.143, "600 K": 0.143}, "notes_on_the_results": {"cautions": ["In this cell, some interpolated modes away from Γ are imaginary, and are left out."]}}, "dielectric_response": {"method": "Perturbation theory in r²SCAN+rVV10 by our DFT code, on one shifted k-point, with the ions' part from the harmonic modes at Γ. One soft mode can dominate that part in a cell.", "known_error": "These weren't checked against measurements, and defect levels in a quenched cell's gap can inflate them. In 99 chalcogenide cells the electronic constant was a median 6% above that of a method in VASP, and the static one 9%. In this cell, the program warned that the k-points may be too few for this response.", "electronic_dielectric_constant": 11.4, "static_dielectric_constant": 27.6, "mean_born_charges_e": {"As": 1.71, "Se": -0.84, "Te": 1.1}}, "run_times": ["r²SCAN+rVV10 relaxation, perturbation theory with a field and Allen–Feldman sums in our DFT code (101 atoms): 2,812 s on 16 vCPUs (AMD EPYC)."]}